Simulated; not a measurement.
{"formula": "Ni2FeGa", "space_group": "Fm-3m", "property": "Bader charges", "method": {"name": "r²SCAN, with Bader's analysis of the density", "program": "our DFT code", "known_error": "In our tests on over 100 crystals, our DFT code's and VASP's mean charges of an element differed by 0.01 e in the median, and by about 0.3 e at most, in perchlorates, where our DFT code's match a calculation with all the electrons."}, "notes": ["A Bader charge is not an oxidation state: in a salt it's usually smaller, and in an alloy it also counts how the atoms share the space.", "Our own script averages the atoms' charges, and gives any maximum of the density on a bond between two like atoms of a non-metal or metalloid to those atoms.", "Electrons between the atoms, as in an electride, count as an atom's unless the density has a maximum there.", "The remaining notes are on the crystal's structure and ground state.", "r²SCAN puts the magnetic metals Cr, Fe and Co too low in energy beside many of their compounds, so one that has been made can seem unstable, most of all where that element is among its competing phases.", "r²SCAN can give a metal moments that are too large, or that the real one lacks, and can choose the wrong order."], "values": {"mean_charges_e": {"Ni": -0.36, "Fe": 0.47, "Ga": 0.25}, "mean_basin_volumes_Å3": {"Ni": 12.0, "Fe": 10.6, "Ga": 11.9}}, "structure": {"cell": {"a": 5.708}, "sites": [["Ni", "8c", 0.25, 0.25, 0.25], ["Fe", "4a", 0, 0, 0], ["Ga", "4b", 0.5, 0.5, 0.5]], "relaxed_in": "r²SCAN", "starting_structure": "a calculated one from the Open Quantum Materials Database"}, "ground_state": {"method": "r²SCAN", "program": "our DFT code", "energy_above_hull_meV_per_atom": 29, "magnetic_order": "ferromagnetic"}, "run_times": {"this_property": ["Our DFT code, r²SCAN single point with Bader charges (4 atoms, 17×17×17 k-mesh, spin-polarised): 39 s on 4 vCPUs (AMD EPYC)."]}}